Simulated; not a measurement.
{"formula": "Nb2MnB2", "space_group": "P4/mbm", "property": "magnetic ground state among collinear orders", "method": {"name": "r²SCAN", "program": "dft", "known_error": "On metals of V to Ni other than oxides and halides in our tests, it told rightly whether a magnet has a net moment or is an antiferromagnet in 82 of 96, made strong magnets' net moments 14% too large on average, and gave moments to 13 of 22 that have no magnetic order. Its competing phases and elements may have used any of our builds. Put on one zero, their energies agreed within 0.13 meV per atom in nine of ten, but about one magnetic run in fifty ended in another state."}, "notes": ["The moments are spins alone, and a site's is that within a sphere whose radius is about 0.4 of its atom's shortest bond.", "Plain r²SCAN's moments in the antiferromagnetic metals that we tested were about right where the measured ones are large, but 1 to 2 μB too high where those are about 2 μB or less. Plain r²SCAN also gives moments, small or large, to many metals that have no magnetic order."], "caution": "Some of these results are doubtful; see the notes after them.", "structure": {"cell": {"a": 5.917, "c": 3.286}, "sites": [["Nb", "4g", 0.1802, 0.6802, 0], ["Mn", "2b", 0, 0, 0.5], ["B", "4h", 0.3909, 0.8909, 0.5]], "relaxed_in": "r²SCAN", "starting_structure": "a calculated one, made by putting other elements into a structure from the Materials Project or the Crystallography Open Database and relaxing it with the learned potential PET-OMat"}, "values": {"magnetic_order": "antiferromagnetic", "kind_of_order_is_decided_in_this_method": true, "net_moment_μB_per_formula_unit": 0.0, "site_moments_μB": {"Nb": [0.16, -0.16, 0.0], "Mn": [2.3, -2.3]}, "list_of_orders": [{"order": "the ground state's order (spins opposed in none of the Mn–Mn pairs at 3.28 Å, half at 4.21 Å and all at 5.95 Å)", "energy_meV_per_magnetic_atom": -9.8}, {"order": "parallel spins", "energy_meV_per_magnetic_atom": 0}, {"order": "spins opposed in none of the Mn–Mn pairs at 3.28 Å, half at 4.21 Å and half at 5.95 Å", "energy_meV_per_magnetic_atom": 26}, {"order": "spins opposed in none of the Mn–Mn pairs at 3.28 Å, all at 4.21 Å and none at 5.95 Å", "energy_meV_per_magnetic_atom": 42}, {"order": "spins opposed in all of the Mn–Mn pairs at 3.28 Å, half at 4.21 Å and all at 5.95 Å", "energy_meV_per_magnetic_atom": 109}]}, "ground_state": {"method": "r²SCAN", "program": "dft", "energy_above_hull_meV_per_atom": 45}, "notes_on_the_results": {"notes": ["By their coarse meshes of k-points, the list's energies can be several meV off.", "Spins are parallel out to 3.29 Å, and opposed in half of the Mn–Mn pairs at 4.18 Å and in half at 5.32 Å. The spins form alternating (110) layers, 4.2 Å apart.", "This is the lowest state found from 16 collinear starts. The list's distances and energies, per Mn, are from rougher runs with fewer k-points, on the structure relaxed from parallel spins. With the two compared states relaxed and with the full k-points, this state lies 14.4 meV per Mn below parallel spins. The list leaves out further states, from +54 up."]}}